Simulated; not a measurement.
{"formula": "Y2Ru3Ge5", "space_group": "Ibam", "property": "relaxed structure and formation energy", "method": {"name": "r²SCAN", "program": "dft", "known_error": "On alloys and other crystals with few anions or none in our tests, it missed measured formation enthalpies by 0.05 eV per atom and volumes by 1.5% on average. Its competing phases and elements may have used one too. Put on one zero, their energies agreed within 0.13 meV per atom in nine of ten, but about one magnetic run in fifty ended in another state."}, "notes": ["A learned potential took the relaxation's first steps, and DFT finished it. No distortion of lower symmetry was looked for, except any that an order of spins or orbitals brings, so the crystal may be unstable against one.", "The hull is built from a list of measured and predicted phases of these elements, in the same method. Most of those were relaxed by a learned potential and then loosely by DFT, which in a few left the potential's cell as it was.", "In our tests the cohesive energies of 22 transition metals missed by 0.4 eV per atom on average, and a compound carries its elements' errors in proportion.", "The states at the Fermi level are averaged over about 0.1 eV.", "A label such as Ru1 counts that element's sites, in the structure's order.", "The formation energy is relative to hcp Y (ferromagnetic in r²SCAN, unlike the real metal; the moments lower it by about 40 meV per atom), hcp Ru and diamond Ge."], "structure": {"cell": {"a": 9.82, "b": 12.41, "c": 5.753}, "sites": [["Y", "8j", 0.2311, 0.3613, 0], ["Ru", "4a", 0, 0, 0.25], ["Ru", "8j", 0.0923, 0.6469, 0], ["Ge", "4b", 0.5, 0, 0.25], ["Ge", "8g", 0, 0.208, 0.25], ["Ge", "8j", 0.1741, 0.0889, 0]], "relaxed_in": "r²SCAN", "before_relaxation": {"source": "a calculated one from the Materials Project", "space_group": "Ibam", "cell": {"a": 9.824, "b": 12.411, "c": 5.751}, "sites": [["Y", "8j", 0.231, 0.361, 0], ["Ru", "4a", 0, 0, 0.25], ["Ru", "8j", 0.0927, 0.6469, 0], ["Ge", "4b", 0.5, 0, 0.25], ["Ge", "8g", 0, 0.208, 0.25], ["Ge", "8j", 0.1741, 0.0888, 0]]}}, "values": {"formation_energy_eV_per_atom": -0.677, "energy_above_hull_meV_per_atom": 0, "cohesive_energy_eV_per_atom": 5.33, "band_gap_eV": 0.0, "states_at_fermi_level_per_eV_per_atom": 0.15, "unenhanced_sommerfeld_coefficient_mJ_per_K2_per_mol_of_atoms": 0.34, "density_g_per_cm3": 8.0, "volume_Å3_per_atom": 17.53, "magnetic_order": "none", "dimensions_of_bonding": 3, "is_polar": false, "nearest_neighbours_Å": {"Ru–Ge": 2.4, "Y–Ge": 2.97}, "neighbours": {"Y": "10 Ge at 2.97 to 3.43 Å and 4 Ru at 3.18 Å", "Ru1": "6 Ge (4 at 2.49 and 2 at 2.58 Å) and 2 Ru at 2.88 Å", "Ru2": "5 Ge (1 at 2.40, 2 at 2.48 and 2 at 2.49 Å) and 4 Y at 3.18 Å", "Ge1": "4 Ru at 2.49 Å, 2 Ge at 2.88 Å and 4 Y at 3.19 Å", "Ge2": "3 Ru (2 at 2.48 and 1 at 2.58 Å), 4 Ge (2 at 2.68 and 2 at 2.88 Å) and 4 Y (2 at 3.13 and 2 at 3.29 Å)", "Ge3": "3 Ru (1 at 2.40 and 2 at 2.49 Å), 2 Ge at 2.68 Å and 4 Y (1 at 2.97, 2 at 3.09 and 1 at 3.43 Å)"}, "lowest_mixture_of_other_formulas": [{"formula": "YRu2Ge2", "space_group": "I4/mmm", "share_of_atoms": 0.5, "formation_energy_eV_per_atom": -0.705, "structure_is_from": "the Materials Project"}, {"formula": "Ru2Ge3", "space_group": "Pbcn", "share_of_atoms": 0.25, "formation_energy_eV_per_atom": -0.326, "structure_is_from": "the Materials Project"}, {"formula": "Y2Ge3", "space_group": "Fmmm", "share_of_atoms": 0.25, "formation_energy_eV_per_atom": -0.826, "structure_is_from": "our own calculations"}], "energy_above_that_mixture_meV_per_atom": -37}, "notes_on_the_results": {"notes": ["Learned potentials relaxed some other structures of this formula and put them higher, and DFT didn't calculate them, so one may still be lower. The nearest is in space group P4/mnc, and is estimated to lie about 10 meV per atom higher.", "The relaxed crystal is itself among the listed phases, one from the Materials Project, and the Materials Project or the COD lists a sample in its space group.", "No lower state came from starting with parallel spins.", "It has no gap, as the valence and conduction bands overlap, by at least 0.39 eV."]}, "run_times": {"relaxation_and_ground_state": ["r²SCAN single point, 2 runs (20 atoms): 17 s (96 k-points, light settings) and 24 s (32 k-points, spin-polarised) on 4 vCPUs (AMD EPYC).", "r²SCAN single point, 3 runs (20 atoms): from 11 s (96 k-points, spin-polarised, light settings) to 15 s (288 k-points) on 16 vCPUs (AMD EPYC), summing to 38 s.", "r²SCAN relaxation, 2 runs (20 atoms): 10 s (72 k-points, 5 steps) and 15 s (135 k-points, 3 steps) on 16 vCPUs (AMD EPYC).", "r²SCAN single point with band energies, 4 runs (20 atoms, 144 k-points): from 13 s (bands at 14 k-points) to 48 s (bands at 358 k-points) on 16 vCPUs (AMD EPYC), summing to 95 s.", "Together these used 45 vCPU-minutes."]}}